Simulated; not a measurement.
{"formula": "V2CrAl", "space_group": "P4/mmm", "property": "Bader charges", "method": {"name": "r²SCAN, with Bader's analysis of the density", "program": "our DFT code", "known_error": "In our tests on over 100 crystals, our DFT code's and VASP's mean charges of an element differed by 0.01 e in the median, and by about 0.3 e at most, in perchlorates, where our DFT code's match a calculation with all the electrons."}, "notes": ["A Bader charge is not an oxidation state: in a salt it's usually smaller, and in an alloy it also counts how the atoms share the space.", "Our own script averages the atoms' charges, and gives any maximum of the density on a bond between two like atoms of a non-metal or metalloid to those atoms.", "Electrons between the atoms, as in an electride, count as an atom's unless the density has a maximum there.", "The remaining notes are on the crystal's structure and ground state.", "r²SCAN puts the magnetic metals Cr, Fe and Co too low in energy beside many of their compounds, so one that has been made can seem unstable, most of all where that element is among its competing phases.", "r²SCAN can give a metal moments that are too large, or that the real one lacks, and can choose the wrong order.", "r²SCAN's large moments on V made several metals' volumes over 5% too large in our tests."], "structure": {"cell": {"a": 3.085, "c": 5.811}, "sites": [["V", "2g", 0, 0, 0.2311], ["Cr", "1c", 0.5, 0.5, 0], ["Al", "1d", 0.5, 0.5, 0.5]], "relaxed_in": "r²SCAN", "starting_structure": "a calculated one from the Alexandria database"}, "values": {"mean_charges_e": {"V": 0.33, "Cr": -0.46, "Al": -0.21}, "mean_basin_volumes_Å3": {"V": 12.8, "Cr": 14.4, "Al": 15.2}}, "ground_state": {"method": "r²SCAN", "program": "our DFT code", "energy_above_hull_meV_per_atom": 102, "magnetic_order": "antiferromagnetic"}, "run_times": {"this_property": ["Our DFT code, r²SCAN single point with Bader charges (8 atoms, 1,936 k-points, spin-polarised): 29 s on 16 vCPUs (AMD EPYC)."]}}